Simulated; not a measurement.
{"formula": "CsSmCdSe3", "space_group": "Cmcm", "property": "relaxed structure and ground state", "method": {"name": "r²SCAN", "program": "our DFT code", "in_general": "The crystal is relaxed with density functional theory in our DFT code, a plane-wave PAW code, using r²SCAN, a meta-GGA functional, with spin. DFT starts from a learned potential's guess (PET-MAD or PET-OMat) where that lies near the starting structure, and from the starting structure too where the guess goes far. A few collinear magnetic orders are tried wherever a moment survives, and the relaxation keeps the starting symmetry unless such an order lowers it. All this is at 0 K, for perfectly ordered crystals, without zero-point energy, spin–orbit coupling, a Hubbard U or long-range dispersion forces.", "caveats": ["Sm's empty 4f level may really lie below the conduction band, and narrow the gap.", "Holding 4f in the core leaves false steps in formation energy. Beyond La's own error against measurement, our sesquioxides in plain r²SCAN are bound too weakly by 0.4 eV for each Pr, 0.25 for Nd and 0.1 for Sm, and too strongly by up to 0.1 for Tb to Er and 0.2 for Tm.", "The steps are smaller in alloys. The energy above competing phases mostly cancels these steps. A frozen 4f shell overstates the lanthanides' contraction. In our r²SCAN tests against measured cells, insulators' volumes were typically 2% too large with Pr or Nd and 1 to 2% too small with Dy to Tm, against 0.5% too large with Y, La or Lu.", "Our PAW files hold the 4f electrons of Sm in the core, as those of a trivalent ion, so its 4f moments and levels are left out unless a method treats that shell by name."]}, "notes": ["Sm is calculated as trivalent, with its 4f electrons held in the core, so their moment and levels are left out. Its PAW file is pslibrary's, regenerated by Quantum ESPRESSO 7.5's atomic code with an added f projector that was set by agreement with VASP.", "Holding 4f in the core leaves false steps in formation energy. Beyond La's own error against measurement, our sesquioxides in plain r²SCAN are bound too weakly by 0.4 eV for each Pr, 0.25 for Nd and 0.1 for Sm, and too strongly by up to 0.1 for Tb to Er and 0.2 for Tm. Gd's and Lu's, with 4f in the valence, are 0.15 and 0.2 too weak on that scale. The steps are smaller in alloys. The energy above competing phases mostly cancels these steps. A frozen 4f shell overstates the lanthanides' contraction. In our r²SCAN tests against measured cells, insulators' volumes were typically 2% too large with Pr or Nd and 1 to 2% too small with Dy to Tm, against 0.5% too large with Y, La or Lu. Sm's empty 4f level may really lie below the conduction band, and narrow the gap."], "values": {"volume_Å3_per_atom": 32.94, "density_g_per_cm3": 5.32, "band_gap_eV": 2.59, "least_direct_gap_eV": 2.59, "magnetic_order_without_4f_moments": "none"}, "structure": {"cell": {"a": 4.338, "b": 16.113, "c": 11.31}, "sites": [["Cs", "4c", 0, 0.257, 0.25], ["Sm", "4a", 0, 0, 0], ["Cd", "4c", 0, 0.5401, 0.25], ["Se", "4c", 0, 0.9405, 0.25], ["Se", "8f", 0, 0.3802, 0.5496]], "relaxed_in": "r²SCAN", "starting_structure": "a measured one from the Crystallography Open Database", "before_relaxation": {"space_group": "Cmcm", "cell": {"a": 4.3, "b": 15.779, "c": 11.201}, "sites": [["Cs", "4c", 0, 0.2575, 0.25], ["Sm", "4a", 0, 0, 0], ["Cd", "4c", 0, 0.5407, 0.25], ["Se", "4c", 0, 0.9397, 0.25], ["Se", "8f", 0, 0.3783, 0.5488]]}}, "measured": ["Measured at 153 K: a = 4.300 Å, b = 15.779 Å and c = 11.201 Å (Mitchell et al., Inorganic Chemistry, 2003; COD 4313791). The relaxed volume is 4.0% larger. In the measured cell, the relaxed fractional coordinates put every atom within 0.04 Å of its measured place."], "notes_on_the_results": {"notes": ["Relaxed CsSmCdSe₃: space group Cmcm, 12 atoms in the primitive cell, 32.94 Å³ per atom, 5.32 g/cm³", "Neighbours: Cs has 8 Se (2 at 3.67, 4 at 3.84 and 2 at 3.93 Å). Sm has 6 Se (4 at 2.96 and 2 at 2.99 Å) [SmSe₆ octahedron, angles 86 to 94°]. Cd has 4 Se (2 at 2.61 and 2 at 2.70 Å) [CdSe₄ tetrahedron, angles 107 to 121°]. Se1 has 2 Cd at 2.70 Å (107° apart), 2 Sm at 2.99 Å and 2 Cs at 3.67 Å. Se2 has 1 Cd at 2.61 Å, 2 Sm at 2.96 Å and 3 Cs (2 at 3.84 and 1 at 3.93 Å). The shortest Sm–Cd distance is 3.62 Å.", "Formation energy: −1.616 eV per atom, from bcc Cs (space group Im-3m), rhombohedral Sm (space group R-3m), hcp Cd (space group P6_3/mmc) and trigonal Se (space group P3_121).", "Magnetism: no moments survive from a start with parallel spins. Sm's 4f moment is left out, since its 4f electrons are held in the core.", "Band gap (r²SCAN): 2.59 eV, direct, at Γ."]}, "run_times": {"this_calculation": ["Our DFT code, r²SCAN single point, 2 runs (12 atoms): 13 s (24 k-points, spin-polarised) and 16 s (120 k-points) on 4 vCPUs (AMD EPYC).", "Our DFT code, r²SCAN relaxation (12 atoms, 24 k-points, 5 steps): 30 s on 4 vCPUs (Intel Xeon).", "Our DFT code, r²SCAN single point with band energies (12 atoms, 24 k-points, bands at 49 k-points): 8 s on 16 vCPUs (AMD EPYC).", "Our DFT code, r²SCAN single point with band energies (12 atoms, 24 k-points, bands at 4 k-points): 16 s on 4 vCPUs (Intel Xeon).", "Together these used 7.1 vCPU-minutes."]}}